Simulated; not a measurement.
{"formula": "Rb2U3NbO12", "space_group": "C2/m", "property": "electric field gradients and quadrupole couplings", "method": {"name": "r²SCAN+U (U = 1 eV on uranium)", "program": "dft", "known_error": "In our tests on 74 crystals, none a known magnet or with a U, 83 quadrupole couplings lay typically 10% from the measured ones, but small ones can be far off, and in four salts with nearly degenerate d orbitals Fe's Mössbauer splittings were mostly 1.6 to 3 times too large."}, "notes": ["The gradients are for atoms at rest. Vzz is the tensor's principal value of largest size. A coupling is the size of eQVzz/h, for the isotope's tabulated quadrupole moment Q (Stone, IAEA, INDC(NDS)-0833, 2021). A site's number counts its element's sites in the structure's order.", "Spin–orbit coupling is left out, which can move the gradients at and beside U. In our tests it moved some heavy elements' by next to nothing, and Bi's in Bi₂Se₃ by over half.", "The gradients are those of the magnetic state, whose order, uneven filling of the orbitals or slight distortion can give a site a gradient or an asymmetry that the structure's symmetry forbids. Where it makes a site's atoms differ, the largest is given. An NQR line leaves out the hyperfine field of that order, which would split it.", "The remaining notes are on the crystal's structure and ground state.", "The ground state's moments on uranium are the spins alone, without the orbital moments that spin–orbit coupling brings. The real moments on uranium, and their order, may be quite different, or they may vanish.", "In our tests on UO₂, CeO₂ and CeF₃, the gap in r²SCAN+U was about 1 to 3 eV too narrow (against the measured gaps in Chen and Kaltsoyannis, J. Phys. Chem. C 126, 11426, 2022; Lukens et al., Chemical Science, 2023; and Itoh et al., Journal of Luminescence, 2009).", "With spin–orbit coupling a gap in r²SCAN+U is usually too narrow, so it needn't be nearer the real one than the gap without.", "r²SCAN+U can choose the wrong magnetic order, or give one to a crystal that really has none.", "With a U, an order of the f orbitals can distort a crystal far more than it really does."], "caution": "Some of these results are doubtful; see the notes after them.", "structure": {"cell": {"a": 13.18, "b": 7.933, "c": 7.621, "beta": 123.56}, "sites": [["Rb", "4i", 0.3425, 0, 0.0615], ["U", "2a", 0, 0, 0], ["U", "4f", 0.25, 0.25, 0.5], ["Nb", "2c", 0, 0, 0.5], ["O", "4i", 0.0634, 0, 0.8032], ["O", "4i", 0.3164, 0, 0.5632], ["O", "8j", 0.1209, 0.1776, 0.5583], ["O", "8j", 0.1335, 0.1966, 0.1846]], "relaxed_in": "r²SCAN+U (U = 1 eV on uranium)", "starting_structure": "a calculated one from the Alexandria database"}, "values": {"sites": {"Rb": {"Vzz_1e21_V_per_m2": -0.62, "asymmetry": 0.52, "isotope": "87Rb", "quadrupole_coupling_size_MHz": 1.99, "highest_NQR_line_MHz": 1.04}, "U1": {"Vzz_1e21_V_per_m2": null}, "U2": {"Vzz_1e21_V_per_m2": null}, "Nb": {"Vzz_1e21_V_per_m2": -2.58, "asymmetry": 0.02, "Vzz_axis": "at 21° to its shortest bond (to O)", "isotope": "93Nb", "quadrupole_coupling_size_MHz": 20.0, "highest_NQR_line_MHz": 3.33}, "O1": {"Vzz_1e21_V_per_m2": 1.16, "asymmetry": 0.84, "isotope": "17O", "quadrupole_coupling_size_MHz": 0.718, "highest_NQR_line_MHz": 0.195}, "O2": {"Vzz_1e21_V_per_m2": 2.3, "asymmetry": 0.4, "isotope": "17O", "quadrupole_coupling_size_MHz": 1.42, "highest_NQR_line_MHz": 0.415}, "O3": {"Vzz_1e21_V_per_m2": 2.13, "asymmetry": 0.48, "isotope": "17O", "quadrupole_coupling_size_MHz": 1.32, "highest_NQR_line_MHz": 0.38}, "O4": {"Vzz_1e21_V_per_m2": 1.95, "asymmetry": 0.52, "isotope": "17O", "quadrupole_coupling_size_MHz": 1.21, "highest_NQR_line_MHz": 0.345}}}, "ground_state": {"method": "r²SCAN+U", "program": "dft", "energy_above_hull_meV_per_atom": 44, "magnetic_order": "antiferromagnetic", "kind_of_order_is_decided_in_this_method": false}, "notes_on_the_results": {"notes": ["In 10²¹ V/m², Vzz comes out as −15.3 (asymmetry 0.91) at U1 and −12.0 (asymmetry 0.36) at U2. That isn't given as a value, since the f shell may be partly filled, and this calculation can't be relied on for which of its orbitals are filled.", "By Löwdin's projections, Nb's d orbitals hold 2.98 electrons, and dxy + dx²−y² − (dxz + dyz)/2 − dz² is −0.02, with z along the axis of Vzz. These counts move charge from anions to cations, so they compare only between sites with like neighbours, and to about 0.03 electron. A positive imbalance makes Vzz more positive, but uneven p orbitals, which aren't counted, often outweigh it.", "Where the asymmetry is near 1, Vzz's sign and axis say little.", "The remaining notes are on the crystal's structure and ground state.", "The crystal's relaxation began in space group R-3m with 18 atoms in the primitive cell, and didn't keep that symmetry.", "The magnetic order is undecided, since the lowest states are too close to rank with confidence. The spins lie 7.6 Å or more apart and hardly couple, so they would be paramagnetic at all but the lowest temperatures.", "The electrons with a U may settle in several states, and this is the lowest that a search found in this cell.", "The ground state's band edges weren't searched for again with spin–orbit coupling, so its gap with that may be too wide."]}, "run_times": {"this_property": ["r²SCAN+U single point with electric field gradients (36 atoms, 64 k-points, spin-polarised): 69 s on 16 vCPUs (Intel Xeon).", "r²SCAN+U single point (36 atoms, 64 k-points, spin-polarised): 59 s on 16 vCPUs (Intel Xeon).", "Together these used 34 vCPU-minutes."]}}